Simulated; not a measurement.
{"formula": "SrAl2S4", "space_group": "I422", "property": "spin–orbit splittings at the band edges", "method": {"name": "r²SCAN with spin–orbit coupling", "program": "dft", "known_error": "In our tests on 11 semiconductors with no atom heavier than tellurium, r²SCAN's split-off energies were typically 5% under the measured ones (in Carrier and Wei, arXiv:cond-mat/0403409), while its gaps are usually too narrow, and its spin splittings have had only one test against measurement (Sakano et al., arXiv:1205.3005)."}, "notes": ["The bands, and so the gap, were made self-consistent with spin–orbit coupling, with no atom moved.", "Coordinates of k are in the reciprocal axes of the conventional cell.", "The remaining notes are on the crystal's structure and ground state.", "The gap in r²SCAN is typically 20 to 30% too narrow, by our tests."], "caution": "The crystal's structure or ground state is in some doubt; see the notes after the results.", "structure": {"cell": {"a": 7.494, "c": 5.894}, "sites": [["Sr", "2a", 0, 0, 0], ["Al", "4c", 0, 0.5, 0], ["S", "8j", 0.1615, 0.6615, 0.25]], "relaxed_in": "r²SCAN", "starting_structure": "a calculated one from the Alexandria database"}, "values": {"r²SCAN_gap_without_the_coupling_eV": 4.34, "r²SCAN_gap_with_the_coupling_eV": 4.34, "valence_top_at": "zone-boundary point k = (1, 0, 0)", "conduction_bottom_at": "near k = (0.37, 0.37, 0)", "valence_spin_splitting_meV": 0, "valence_spin_splitting_coefficient_α_eV_Å": "under 0.05", "conduction_spin_splitting_meV": 5}, "ground_state": {"method": "r²SCAN", "program": "dft", "energy_above_hull_meV_per_atom": 27, "magnetic_order": "none"}, "notes_on_the_results": {"notes": ["Without the coupling, neither edge is a threefold level that lies clear of the other bands, so no split-off energy is given.", "Spins at the valence edge: the band's two branches lie within 1 meV of each other. Near the zone-boundary point k = (1, 0, 0) they have no splitting that is linear in k, or one with a coefficient under 0.05 eV Å. The fit gives about 0.012, which is too small to be resolved here.", "Spins at the conduction edge: the band's two branches lie 5.1 meV apart. The edge lies 0.148 Å⁻¹ from the zone-boundary point k = (0.5, 0.5, 0), where time reversal makes them meet, and 77 meV lower than the band there. That is more than the splitting, so the edge has been moved by something else, and no linear coefficient describes it.", "The remaining notes are on the crystal's structure and ground state.", "The crystal lies 27 meV per atom above another structure of this formula, one from the Materials Project in space group Fddd."]}, "run_times": {"this_property": ["r²SCAN+SOC single point with band energies (7 atoms, 4×4×4 k-mesh, with a search for the band edges over many further k-points): 11 s on 16 vCPUs (Intel Xeon)."]}}